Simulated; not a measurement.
{"formula": "Sr2Bi2O5", "space_group": "Pnma", "property": "Seebeck coefficient against doping and temperature", "of": {"carriers": "electrons"}, "method": {"name": "Boltzmann equation at a constant relaxation time, on HSE06's bands with spin–orbit coupling, as our own script fitted them to its levels and r²SCAN's", "program": "The DFT code and BoltzTraP2 26.3.1", "known_error": "In our only tests with gaps over 1 eV in r²SCAN, on three oxides and TiCoSb, whose gaps reach 2.2 eV, it fell short of all 14 measured coefficients, typically by a third. Our checks add no k-points between the lines that a note describes, so a value can occasionally be off by several times what they show, above all where many bands cross near an edge, as in a supercell."}, "notes": ["Each mass is that of one parabolic band with as many electrons and the same conductivity or Seebeck coefficient.", "While one sign of carrier conducts, the coefficient depends on how the relaxation time changes with energy, and not on its length. The second set of values has scattering in proportion to the density of states, which in doped crystals missed measurements by more, nearly always falling short, and sometimes had the wrong sign.", "The highest power factor is sought among the dopings of 10¹⁷ to 10²¹ per cm³ that give the coefficient the carriers' own sign, and leave the Fermi level within 0.5 eV of the gap.", "Doping only moves the Fermi level in the static crystal's bands, which is crude at 10²¹ per cm³. Phonon drag and polarons are left out, and whether the crystal can be so doped or so heated isn't calculated."], "caution": "Some of these results are doubtful; see the notes after them.", "structure": {"cell": {"a": 14.389, "b": 6.184, "c": 7.671}, "sites": [["Sr", "4c", 0.0533, 0.25, 0.1233], ["Sr", "4c", 0.0661, 0.25, 0.6267], ["Bi", "4c", 0.3089, 0.25, 0.3691], ["Bi", "4c", 0.3162, 0.25, 0.8837], ["O", "4c", 0.2582, 0.25, 0.6283], ["O", "8d", 0.0863, 0.5102, 0.3674], ["O", "8d", 0.0928, 0.511, 0.8821]], "relaxed_in": "r²SCAN", "starting_structure": "a calculated one from the Materials Project"}, "values": {"net_doping_per_cm3": [1e+18, 1e+19, 1e+20, 1e+21], "seebeck_coefficient_microvolt_per_K": {"300 K": [-586, -389, -204, -54], "600 K": [-674, -476, -280, -99], "900 K": [-717, -518, -321, -131]}, "seebeck_coefficient_with_scattering_by_density_of_states_microvolt_per_K": {"300 K": [-522, -326, -149, -63], "600 K": [-637, -440, -250, -91], "900 K": [-694, -496, -301, -121]}, "seebeck_coefficient_by_axis_microvolt_per_K": {"a": {"300 K": [-534, -336, -144, null], "600 K": [-592, -394, null, null], "900 K": [null, null, null, null]}, "b": {"300 K": [-554, -356, -166, -9], "600 K": [-617, -418, -221, -41], "900 K": [-651, -452, -254, -61]}, "c": {"300 K": [-593, -396, -210, -56], "600 K": [-681, -483, -287, -103], "900 K": [-722, -524, -326, -134]}}, "conductivity_over_relaxation_time_1e18_per_ohm_m_s": {"300 K": [0.045, 0.45, 4.4, 38], "600 K": [0.041, 0.41, 4.1, 38], "900 K": [0.04, 0.4, 3.9, 37]}, "conductivity_over_relaxation_time_by_axis_1e18_per_ohm_m_s": {"a": {"300 K": [0.0045, 0.044, 0.37, null], "600 K": [0.0024, 0.024, null, null], "900 K": [null, null, null, null]}, "b": {"300 K": [0.016, 0.16, 1.4, 4.7], "600 K": [0.01, 0.1, 0.93, 4.6], "900 K": [0.0072, 0.072, 0.68, 4.0]}, "c": {"300 K": [0.11, 1.1, 11, 110], "600 K": [0.11, 1.1, 11, 110], "900 K": [0.11, 1.1, 11, 110]}}, "fermi_level_above_the_conduction_band_bottom_eV": {"300 K": [-0.11, -0.05, 0.02, 0.16], "600 K": [-0.28, -0.16, -0.03, 0.16], "900 K": [-0.46, -0.28, -0.1, 0.14]}, "conductivity_mass_in_electron_masses": {"300 K": [0.63, 0.63, 0.65, 0.74], "600 K": [0.68, 0.68, 0.69, 0.74], "900 K": [0.71, 0.71, 0.72, 0.75]}, "seebeck_mass_in_electron_masses": {"300 K": [2.1, 2.1, 2.1, 1.8], "600 K": [2.0, 2.0, 2.0, 1.8], "900 K": [1.9, 1.9, 1.9, 1.7]}, "highest_power_factor_over_relaxation_time_1e10_W_per_m_K2_s": {"300 K": 21, "600 K": 45, "900 K": 67}, "doping_at_that_power_factor_per_cm3": {"300 K": 3e+20, "600 K": 4e+20, "900 K": 7e+20}, "seebeck_coefficient_at_that_power_factor_microvolt_per_K": {"300 K": -137, "600 K": -162, "900 K": -164}, "gap_of_these_bands_eV": 3.16}, "ground_state": {"method": "r²SCAN", "program": "dft", "energy_above_hull_meV_per_atom": 0, "magnetic_order": "none"}, "notes_on_the_results": {"notes": ["The bands are r²SCAN's, corrected by a fit to HSE06's own levels at 35 k-points. Near the edges the fit misses a point that is left out of it by about 3 meV, on average.", "The bands have a gap of 3.16 eV, against a gap of 2.62 eV in r²SCAN with spin–orbit coupling.", "The sums count the calculated bands' states within 1.2 eV of the band edges, with BoltzTraP2's limit on the Fermi function's argument (fd._FD_XMAX) set to 60. For the second set, our script finds the mean squared velocity at each energy in bins of 0.005 meV, on up to eight randomly shifted k-meshes.", "BoltzTraP2 interpolated the bands from 603 k-points that symmetry leaves distinct, and misses further points near the edges by about 2 meV. The crystal's lattice planes lie up to 14.4 Å apart, so each k-point near a band edge was put on a line of 16 across the zone, at right angles to those planes. As a check, the sums were repeated with lines of half as many, and with a Fourier series that is smoother from one line to the next, each time with other random shifts. That changes the given tables of Seebeck coefficients and conductivities by 4% or less, with a coefficient's size taken as at least 86 μV/K and at most 500. The values along an axis are null wherever it conducts under 2% as well as the best, since the fit's errors of a few meV can exceed the bands' own dispersion along it.", "The values without an axis are for grains of all orientations side by side. It can conduct under 5% as well along a and along b as it does at best, so the coefficient there is of little use.", "The remaining notes are on the crystal's structure and ground state.", "Only estimates put some other structures of this formula higher, so one may still be lower. They rest partly on a stored DFT result in the DFT code's r²SCAN+rVV10, shifted by a fit to the scale of the DFT code's r²SCAN, and partly on a structure that a learned potential relaxed, and DFT didn't.", "Without spin–orbit coupling, a wide gap in r²SCAN of an oxide of Bi is typically within about 10% of the measured edge of absorption."]}, "run_times": {"this_property": ["r²SCAN+SOC single point with band energies, 16 runs (36 atoms, 18 k-points): from 44 s (bands at 5 k-points) to 4.4 min (bands at 46 k-points) on 16 vCPUs, summing to 33 min.", "Gaussian-process model of a hybrid's correction to the bands, 3 runs: 2 s each on 4 vCPUs (Intel Xeon), summing to 6 s.", "HSE06+SOC single point with band energies, 5 runs (36 atoms, 8 k-points, bands at 6 k-points, light settings): 12 to 19 min each on 8 vCPUs (AMD EPYC), summing to 80 min.", "BoltzTraP2, band interpolation and Boltzmann transport, 3 runs (36 atoms, 21 bands): from 11 s (315 irreducible k-points) to 23 s (603 irreducible k-points) on 4 vCPUs (AMD EPYC), summing to 51 s.", "Together these used 20 vCPU-hours."]}}